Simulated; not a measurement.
{"formula": "Tl2InTiBr6", "space_group": "P-1", "property": "a calculation that gave no result", "of": {"calculation": "magnetocrystalline anisotropy", "settings": {"functional": "r2SCAN", "self-consistent": false}}, "method": {"name": "magnetocrystalline anisotropy, for the crystal as relaxed in r²SCAN+U+rVV10 (U = 1.4 eV on Ti)", "program": "dft"}, "notes": ["The remaining notes are on the crystal's structure and ground state.", "In our tests on five chlorides and bromides, the gap in r²SCAN with a U was up to 1.5 eV too narrow.", "r²SCAN+U+rVV10 can choose the wrong magnetic order, or give one to a crystal that really has none.", "A U can give moments to a compound with one d electron that really has none, as it does the metal SrVO₃, and VO₂, whose ions really pair.", "With a U, an order of the d orbitals can distort a crystal far more than it really does."], "caution": "The crystal's structure or ground state is in some doubt; see the notes after the results.", "structure": {"cell": {"a": 7.273, "b": 7.328, "c": 7.385, "alpha": 68.14, "beta": 68.19, "gamma": 68.27}, "sites": [["Tl", "2i", 0.2564, 0.2467, 0.2578], ["In", "1a", 0, 0, 0], ["Ti", "1h", 0.5, 0.5, 0.5], ["Br", "2i", 0.1743, 0.371, 0.6849], ["Br", "2i", 0.3081, 0.8243, 0.6328], ["Br", "2i", 0.3727, 0.6925, 0.1768]], "relaxed_in": "r²SCAN+U+rVV10 (U = 1.4 eV on Ti)", "starting_structure": "a calculated one from the Alexandria database"}, "ground_state": {"method": "r²SCAN+U+rVV10", "program": "dft", "energy_above_hull_meV_per_atom": 33, "magnetic_order": "ferromagnetic", "kind_of_order_is_decided_in_this_method": false}, "notes_on_the_results": {"notes": ["The anisotropy is not settled, since second variation couldn't be solved, and self-consistent runs alone aren't made for an order of so low a symmetry. The finest k-mesh has 60 points, with a smearing of 0.05 eV.", "The remaining notes are on the crystal's structure and ground state.", "The crystal's relaxation began in space group R3 with 10 atoms in the primitive cell, and didn't keep that symmetry.", "The magnetic order is undecided, since the lowest states are too close to rank with confidence. The spins lie 7.3 Å or more apart and hardly couple, so they would be paramagnetic at all but the lowest temperatures.", "The gap depends on the order: in r²SCAN+U+rVV10 and on the same k-points, another state, with opposed spins and no net moment, has a gap that is 0.18 eV wider."]}, "run_times": {"this_calculation": ["r²SCAN single point with force-theorem magnetic anisotropy, stopped by an error (10 atoms, 36 k-points, spin-polarised): 2.7 min on 16 vCPUs (Intel Xeon).", "r²SCAN single point (10 atoms, 36 k-points, spin-polarised): 7.7 min on 4 vCPUs (Intel Xeon).", "r²SCAN single point (10 atoms, 60 k-points, spin-polarised): 55 s on 16 vCPUs (Intel Xeon).", "pymatgen, Ewald sums of magnetic dipoles: 1 s on 4 vCPUs (AMD EPYC).", "Together these used 88 vCPU-minutes."]}}